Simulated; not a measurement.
{"material": "amorphous Zr₀.₆Ga₀.₄O₁.₈ on Si", "family": "amorphous insulators on silicon, germanium and other cubic channels", "design": {"channel": "Si", "host": "Zr", "guest": "Ga", "share": 0.4, "nitrogen": 0}, "what": "one cell of amorphous Zr₀.₆Ga₀.₄O₁.₈", "formula": "Ga16Zr24O72", "method": "Quenched from the melt with the learned potential PET-MAD, which also gave the vibrations, and relaxed with its cell in r²SCAN (our DFT code). The gap with vibrations is from one snapshot, so its difference from the gap at rest is noisy. A gap is at Γ. It passes over one filled level for every 20 anions, and up to as many empty ones that are spread over fewer than ten atoms. The optical permittivity is from r²SCAN in VASP.", "check_against_measurements": {"summary": "This method failed its check, against internal photoemission from one group on 12 channels and photoemission from seven groups on silicon. Between channels, a change in the insulator's conduction edge over the channel's valence edge was 0.68 eV off (root mean square), where 0.5 was allowed and predicting no change gives 0.70. A change of insulator was 0.69 eV off for electrons, against 0.64, and 0.87 for holes, against 0.92. Without silica, both were about twice as far off as predicting no change. Against internal photoemission, the conduction edges of insulators other than silica lay 0.5 eV too low on silicon, on average, and 0.5 eV too high on germanium. Barriers for holes were 0.7 eV too high on average, and Al₂O₃'s and HfO₂'s on silicon 0.9 to 2.3 eV too high. Nine of the alloy channels weren't compared, SiGe among them. The channel's gap, which the barrier for electrons subtracts, is unchecked, as are the density, the permittivity and the bonds.", "properties": {}}, "caveats": ["By our own rule, a cell is partly crystallised if its cations' strongest Bragg peak is over half a perfect crystal's. Glassy ones have 0.15 to 0.4 of it, and some lie between.", "The hybrid's gaps of these glasses can miss those of real films by about 2 eV either way. Silica's is 9.9 eV against a measured 8.9 (Afanas'ev and Stesmans, 2000)."], "quench_ps": 14.7, "partly_crystallised": false, "density_g_cm3": 5.448, "optical_permittivity_zz": 4.325, "gap_ev": {"r2scan": 4.157, "hse06": 5.266, "dielectric_dependent_pbe0": 5.843, "dielectric_dependent_pbe0_with_vibrations": 5.654}, "cations": {"Ga": {"anions_around": 4.688, "median_bond_angstrom": 1.892}, "Zr": {"anions_around": 7.0, "median_bond_angstrom": 2.169}}, "largest_force_left_ev_angstrom": 0.031, "structure_from_learned_potential": {"lattice_angstrom": [[11.101, 0.0, 0.0], [0.0, 11.101, 0.0], [0.0, 0.0, 11.101]], "sites_fractional": [["O", 0.8794, 0.7237, 0.9444], ["O", 0.0945, 0.7035, 0.8774], ["O", 0.6229, 0.4926, 0.9766], ["Zr", 0.1613, 0.4349, 0.7902], ["O", 0.9801, 0.0227, 0.5467], ["Zr", 0.9136, 0.3497, 0.9688], ["Zr", 0.8389, 0.2138, 0.22], ["O", 0.3898, 0.2312, 0.5331], ["Zr", 0.6993, 0.8599, 0.7215], ["O", 0.0433, 0.4786, 0.9391], ["O", 0.4379, 0.6517, 0.9886], ["O", 0.5488, 0.3263, 0.7626], ["O", 0.3669, 0.1155, 0.7981], ["O", 0.1066, 0.0756, 0.7275], ["O", 0.1612, 0.102, 0.0436], ["Zr", 0.5161, 0.6571, 0.6127], ["Ga", 0.9713, 0.8238, 0.8402], ["Zr", 0.2781, 0.7194, 0.8738], ["O", 0.4459, 0.8725, 0.1497], ["Zr", 0.2609, 0.2568, 0.0586], ["O", 0.5641, 0.9818, 0.3959], ["Ga", 0.7302, 0.9884, 0.4331], ["Ga", 0.6432, 0.3938, 0.3908], ["Zr", 0.247, 0.1947, 0.6475], ["O", 0.5732, 0.1532, 0.9853], ["O", 0.7565, 0.8526, 0.3353], ["O", 0.0541, 0.5709, 0.2107], ["O", 0.4247, 0.3313, 0.9752], ["Ga", 0.9932, 0.1359, 0.4263], ["O", 0.2838, 0.5234, 0.8931], ["O", 0.0476, 0.9407, 0.9354], ["O", 0.4277, 0.7258, 0.4613], ["Ga", 0.9346, 0.6472, 0.6311], ["O", 0.6717, 0.7207, 0.1038], ["O", 0.0438, 0.4818, 0.4262], ["O", 0.326, 0.3632, 0.7192], ["Zr", 0.7549, 0.5997, 0.8796], ["O", 0.6289, 0.3318, 0.5388], ["Ga", 0.3353, 0.5588, 0.0919], ["O", 0.5008, 0.8698, 0.6548], ["O", 0.4959, 0.3349, 0.3309], ["Ga", 0.9691, 0.6083, 0.3479], ["O", 0.2177, 0.6972, 0.0582], ["O", 0.3601, 0.037, 0.34], ["O", 0.2161, 0.8748, 0.4525], ["Zr", 0.4206, 0.532, 0.353], ["Zr", 0.0165, 0.6357, 0.0348], ["Ga", 0.7538, 0.7048, 0.4201], ["Ga", 0.3009, 0.7923, 0.1701], ["O", 0.0128, 0.8067, 0.6764], ["O", 0.3165, 0.0116, 0.6055], ["O", 0.1896, 0.9018, 0.2045], ["Zr", 0.1332, 0.9209, 0.6107], ["O", 0.4032, 0.6423, 0.7498], ["Zr", 0.4114, 0.906, 0.4847], ["Zr", 0.7365, 0.3573, 0.6876], ["O", 0.8743, 0.0694, 0.1012], ["O", 0.2461, 0.8427, 0.7361], ["O", 0.7227, 0.3741, 0.2439], ["O", 0.8431, 0.9529, 0.8136], ["O", 0.3383, 0.6482, 0.2438], ["O", 0.6664, 0.9492, 0.0965], ["O", 0.8266, 0.4357, 0.8265], ["O", 0.9207, 0.7057, 0.473], ["Zr", 0.552, 0.8295, 0.9874], ["Ga", 0.4671, 0.3549, 0.6116], ["O", 0.7576, 0.2678, 0.0407], ["O", 0.9343, 0.1777, 0.8805], ["O", 0.2748, 0.4141, 0.3631], ["O", 0.8157, 0.7062, 0.732], ["O", 0.6167, 0.5311, 0.7266], ["Zr", 0.0352, 0.9708, 0.1193], ["O", 0.7355, 0.1799, 0.7782], ["Ga", 0.0902, 0.1073, 0.8923], ["O", 0.3896, 0.8722, 0.9103], ["Zr", 0.4758, 0.4995, 0.8607], ["O", 0.9813, 0.3179, 0.1334], ["O", 0.1985, 0.2337, 0.2353], ["Zr", 0.6858, 0.5517, 0.1625], ["O", 0.8138, 0.6201, 0.2849], ["O", 0.9676, 0.2818, 0.3529], ["O", 0.4478, 0.502, 0.5364], ["O", 0.9422, 0.8131, 0.1458], ["Zr", 0.103, 0.3926, 0.2698], ["O", 0.4156, 0.1853, 0.1659], ["O", 0.6128, 0.5605, 0.3641], ["Ga", 0.1919, 0.0018, 0.3427], ["O", 0.0379, 0.0434, 0.2924], ["Zr", 0.3391, 0.2374, 0.3541], ["O", 0.2342, 0.4274, 0.1179], ["O", 0.4959, 0.4855, 0.1683], ["O", 0.0538, 0.537, 0.6765], ["O", 0.8182, 0.1133, 0.3751], ["O", 0.6234, 0.7308, 0.8496], ["Zr", 0.5668, 0.2972, 0.1198], ["Ga", 0.7789, 0.8377, 0.1691], ["Zr", 0.8873, 0.0991, 0.6919], ["Ga", 0.4823, 0.211, 0.8614], ["O", 0.1759, 0.1475, 0.4637], ["Ga", 0.9863, 0.4068, 0.5669], ["O", 0.6693, 0.746, 0.5553], ["O", 0.8385, 0.4903, 0.5839], ["O", 0.8824, 0.2617, 0.6087], ["O", 0.6204, 0.9586, 0.8637], ["O", 0.6445, 0.1591, 0.2185], ["Zr", 0.7454, 0.0867, 0.9468], ["Ga", 0.3833, 0.9488, 0.7586], ["O", 0.165, 0.2737, 0.8902], ["O", 0.8402, 0.5264, 0.0505], ["Zr", 0.519, 0.0283, 0.2199], ["O", 0.1109, 0.3164, 0.6417], ["O", 0.7472, 0.9921, 0.5983]]}, "structure_after_r2scan": {"lattice_angstrom": [[11.058, -0.022, 0.038], [-0.022, 10.993, -0.04], [0.038, -0.04, 11.175]], "sites_fractional": [["O", 0.8813, 0.7231, 0.9427], ["O", 0.0963, 0.697, 0.8739], ["O", 0.6211, 0.4891, 0.9763], ["Zr", 0.1609, 0.4394, 0.7924], ["O", 0.9807, 0.0198, 0.5452], ["Zr", 0.91, 0.3503, 0.9709], ["Zr", 0.8385, 0.2123, 0.2212], ["O", 0.388, 0.2341, 0.5344], ["Zr", 0.6994, 0.8586, 0.7211], ["O", 0.0442, 0.4749, 0.9405], ["O", 0.4385, 0.6543, 0.9889], ["O", 0.5525, 0.3199, 0.7606], ["O", 0.3668, 0.1155, 0.7972], ["O", 0.103, 0.0759, 0.7265], ["O", 0.1598, 0.104, 0.0437], ["Zr", 0.5136, 0.6574, 0.6153], ["Ga", 0.9746, 0.8216, 0.8388], ["Zr", 0.2787, 0.7216, 0.875], ["O", 0.4461, 0.8737, 0.1489], ["Zr", 0.2627, 0.257, 0.0588], ["O", 0.5639, 0.9816, 0.3973], ["Ga", 0.7299, 0.9854, 0.4351], ["Ga", 0.6443, 0.3952, 0.3914], ["Zr", 0.2491, 0.1965, 0.652], ["O", 0.5738, 0.1508, 0.986], ["O", 0.7525, 0.8496, 0.3337], ["O", 0.054, 0.572, 0.2101], ["O", 0.426, 0.3288, 0.9732], ["Ga", 0.9903, 0.1356, 0.4271], ["O", 0.2843, 0.5232, 0.9008], ["O", 0.051, 0.9387, 0.9352], ["O", 0.4267, 0.7249, 0.4618], ["Ga", 0.93, 0.6453, 0.6286], ["O", 0.6733, 0.72, 0.0988], ["O", 0.0432, 0.4838, 0.4253], ["O", 0.3329, 0.3711, 0.7237], ["Zr", 0.7525, 0.6004, 0.8809], ["O", 0.6318, 0.3317, 0.5379], ["Ga", 0.3365, 0.5596, 0.0913], ["O", 0.4991, 0.869, 0.655], ["O", 0.4948, 0.3402, 0.3351], ["Ga", 0.968, 0.6104, 0.3464], ["O", 0.2146, 0.7014, 0.0585], ["O", 0.3612, 0.0396, 0.3418], ["O", 0.2165, 0.8757, 0.451], ["Zr", 0.4199, 0.5355, 0.354], ["Zr", 0.0174, 0.6362, 0.0346], ["Ga", 0.7463, 0.6991, 0.4173], ["Ga", 0.2998, 0.794, 0.1707], ["O", 0.0122, 0.804, 0.6752], ["O", 0.3151, 0.0129, 0.6052], ["O", 0.1914, 0.9074, 0.2048], ["Zr", 0.1323, 0.9193, 0.609], ["O", 0.3986, 0.6408, 0.7509], ["Zr", 0.4107, 0.9068, 0.4845], ["Zr", 0.7379, 0.355, 0.6874], ["O", 0.8749, 0.0677, 0.1025], ["O", 0.2437, 0.8438, 0.7373], ["O", 0.7228, 0.3747, 0.2443], ["O", 0.8452, 0.9511, 0.8126], ["O", 0.3385, 0.6497, 0.2422], ["O", 0.6678, 0.9495, 0.0948], ["O", 0.8252, 0.4357, 0.8263], ["O", 0.9136, 0.7045, 0.4721], ["Zr", 0.5506, 0.8303, 0.987], ["Ga", 0.4704, 0.3562, 0.6121], ["O", 0.7563, 0.266, 0.0423], ["O", 0.9359, 0.1773, 0.8831], ["O", 0.2732, 0.4181, 0.3628], ["O", 0.8135, 0.704, 0.7327], ["O", 0.6123, 0.5292, 0.726], ["Zr", 0.0368, 0.9707, 0.1194], ["O", 0.7392, 0.178, 0.7781], ["Ga", 0.0922, 0.1075, 0.892], ["O", 0.3893, 0.8762, 0.9104], ["Zr", 0.4729, 0.4948, 0.8592], ["O", 0.9801, 0.3179, 0.1333], ["O", 0.1993, 0.2332, 0.2357], ["Zr", 0.6866, 0.5515, 0.1612], ["O", 0.8151, 0.6204, 0.2794], ["O", 0.9663, 0.2817, 0.352], ["O", 0.4488, 0.5025, 0.5349], ["O", 0.9428, 0.8116, 0.1441], ["Zr", 0.1013, 0.3931, 0.2691], ["O", 0.4166, 0.1868, 0.1666], ["O", 0.616, 0.5651, 0.3652], ["Ga", 0.1909, 0.0061, 0.3442], ["O", 0.0349, 0.0425, 0.2929], ["Zr", 0.3379, 0.2411, 0.3564], ["O", 0.2342, 0.4276, 0.1185], ["O", 0.4965, 0.4867, 0.169], ["O", 0.0512, 0.5374, 0.6766], ["O", 0.8161, 0.1126, 0.3765], ["O", 0.6209, 0.7302, 0.8485], ["Zr", 0.5686, 0.2972, 0.1172], ["Ga", 0.7789, 0.8378, 0.1684], ["Zr", 0.8912, 0.0974, 0.6929], ["Ga", 0.4864, 0.2064, 0.861], ["O", 0.1746, 0.1492, 0.4636], ["Ga", 0.9896, 0.4077, 0.5671], ["O", 0.6681, 0.7449, 0.5566], ["O", 0.8377, 0.4882, 0.5828], ["O", 0.8877, 0.2602, 0.6096], ["O", 0.6211, 0.9592, 0.8628], ["O", 0.6442, 0.1597, 0.2197], ["Zr", 0.7478, 0.0836, 0.9464], ["Ga", 0.3819, 0.9482, 0.7577], ["O", 0.1722, 0.2712, 0.8845], ["O", 0.8398, 0.5259, 0.0489], ["Zr", 0.5184, 0.0296, 0.2225], ["O", 0.1166, 0.3203, 0.6429], ["O", 0.7484, 0.9908, 0.5987]]}, "run_times": ["r²SCAN and HSE06 on the channel's crystal in our DFT code (8 atoms): 26 s on 16 vCPUs (Intel Xeon).", "melt, quench and vibrations of the glass with PET-MAD, 6 runs (112 atoms): 2,018 to 3,136 s each on 4 vCPUs (AMD EPYC).", "r²SCAN relaxation of the glass in our DFT code, 6 runs (112 atoms): 100 to 1,210 s each on 16 vCPUs (AMD EPYC, Intel Xeon).", "levels of the glass in our DFT code, once with HSE06 and twice with dielectric-dependent PBE0, 6 runs (112 atoms): 332 to 694 s each on 16 vCPUs (AMD EPYC, Intel Xeon).", "melt and quench of the insulator on the channel with PET-MAD, 10 runs (216 atoms): 695 to 1,770 s each on 16 vCPUs (AMD EPYC, Intel Xeon).", "r²SCAN relaxation of the stack in our DFT code, 10 runs (216 atoms): 104 to 413 s each on 16 vCPUs (AMD EPYC, Intel Xeon)."]}